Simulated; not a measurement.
{"formula": "PbI2", "space_group": "P6_3mc", "property": "dielectric response", "method": {"name": "r²SCAN perturbation theory for the field, and r²SCAN+rVV10 finite displacements for the vibrations, at 0 K", "program": "dft", "known_error": "In our tests of r²SCAN on salts of Pb or Bi, without spin–orbit coupling, the static permittivity was typically 17% from the measured one and up to 68% (12 crystals), and no electronic permittivity under 10 was compared with a measurement."}, "notes": ["r²SCAN can greatly overstate the polar distortion of a salt of Pb or Bi, and the frequencies and the static permittivity may then be well off.", "The indices and the reflectance, at normal incidence, hold well below the gap and above the vibrations, and the polarisability is by Clausius and Mossotti's relation. A single permittivity is a mean over directions, and the single index and the reflectance follow from the mean electronic permittivity. The principal indices are listed lowest first, and the birefringence is their spread.", "Tensors have x along a and y in the plane of a and b, and a Born tensor is that of the atom at its site's listed position, with a row for each direction of the field. An element's sites are numbered in the structure's order.", "The listed frequencies are harmonic, at Γ and transverse, with each degenerate set given once. Stability away from Γ wasn't calculated.", "The static permittivity is for a cell that keeps its shape, so it leaves out any part from a piezoelectric strain.", "The remaining notes are on the crystal's structure and ground state.", "Without spin–orbit coupling, the gap in r²SCAN+rVV10 of a halide of Tl or Pb is typically about 10% too narrow.", "With spin–orbit coupling a gap in r²SCAN+rVV10 is usually too narrow, so it needn't be nearer the real one than the gap without."], "caution": "Some of these results are doubtful; see the notes after them.", "structure": {"cell": {"a": 4.559, "c": 14.138}, "sites": [["Pb", "2b", "1/3", "2/3", 0], ["I", "2a", 0, 0, 0.1331], ["I", "2b", "1/3", "2/3", 0.3669]], "relaxed_in": "r²SCAN+rVV10", "starting_structure": "a measured one from the Crystallography Open Database"}, "values": {"static_permittivity": 16.2, "electronic_permittivity": 5.6, "ionic_permittivity": 10.6, "refractive_index": 2.37, "principal_refractive_indices": [2.155, 2.466, 2.466], "birefringence": 0.31, "reflectance_below_the_gap": 0.165, "electronic_polarisability_Å3_per_formula_unit": 18.4, "static_permittivity_tensor": [[21.5, 0, 0], [0, 21.5, 0], [0, 0, 5.62]], "electronic_permittivity_tensor": [[6.08, 0, 0], [0, 6.08, 0], [0, 0, 4.65]], "born_charges_e": [{"site": "Pb", "mean": 3.33, "tensor": [[4.03, 0, 0], [0, 4.03, 0], [0, 0, 1.93]]}, {"site": "I1", "mean": -1.68, "tensor": [[-2.03, 0, 0], [0, -2.03, 0], [0, 0, -0.98]]}, {"site": "I2", "mean": -1.65, "tensor": [[-2.0, 0, 0], [0, -2.0, 0], [0, 0, -0.96]]}], "infrared_active_frequencies_cm-1": [60, 77, 96, 114], "permittivity_that_each_adds": [10.3, 0.0, 0.0, 0.33], "other_optical_frequencies_cm-1": [15, 29, 63, 74, 89, 127], "highest_polar_longitudinal_frequency_cm-1": 125}, "measured": ["Measured on PbI2 (2H, P-3m1): electronic permittivity 5.9 (along c).", "Measured on PbI2 (2H, P-3m1): electronic permittivity 6.1 (in the basal plane).", "Measured on PbI2 (P-3m1): highest zone-centre phonon 93.97 cm⁻¹ (film, Raman spectroscopy).", "Measured on PbI2 (P-3m1): refractive index 2.7.", "Measured on PbI2 (hexagonal, P-3m1): static permittivity 21.", "Measured on PbI2 (P-3m1): static permittivity 20.8 (at 0.5 to 1 MHz)."], "ground_state": {"method": "r²SCAN+rVV10", "program": "dft", "energy_above_hull_meV_per_atom": 0, "magnetic_order": "none"}, "notes_on_the_results": {"notes": ["Of the 10.6 that the ions add to the mean permittivity, 10.3 comes from the vibration at 60 cm⁻¹ (kinetic energy 55% Pb and 45% I). The polar vibrations' mean frequency, weighted by what each adds and taken over inverse squares, is 60 cm⁻¹.", "The lowest optical vibration's kinetic energy is 53% Pb and 47% I, and the highest one's 51% Pb and 49% I.", "The lowest frequency is too near zero to tell whether the crystal would distort, since for such a vibration a real one under 20 cm⁻¹ can't be told from an imaginary one."]}, "run_times": {"this_property": ["r²SCAN+rVV10 finite-difference Γ-point phonons with their ground state (6 atoms, 72 k-points): 30 s on 16 vCPUs (Intel Xeon).", "r²SCAN DFPT permittivity and Born charges with their ground state (6 atoms, 72 k-points, further k-points of its own for the field's response): 35 s on 4 vCPUs (Intel Xeon).", "Together these used 10 vCPU-minutes."]}}